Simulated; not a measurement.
{"formula": "CaGa2O4", "space_group": "Pna2_1", "property": "relaxed structure and ground state", "method": {"name": "HSEsol", "program": "dft", "in_general": "The crystal is relaxed with density functional theory in a plane-wave PAW code, using HSEsol, a hybrid of PBEsol with a quarter of exact exchange at short range, with spin. DFT starts from a learned potential's guess (PET-MAD or PET-OMat) where that lies near the starting structure, and from the starting structure too where the guess goes far. A few collinear magnetic orders are tried wherever a moment survives, and the relaxation keeps the starting symmetry unless such an order lowers it. All this is at 0 K, for perfectly ordered crystals, without zero-point energy, spin–orbit coupling, a Hubbard U or long-range dispersion forces. Here r²SCAN relaxes each crystal first and searches its magnetic orders. HSEsol then relaxes it again on a coarser k-mesh, and its energy is corrected to the usual mesh by the change that r²SCAN shows between the two. In HSE06, where we tested it, that leaves an error of about 2 meV per atom in an insulator, and up to 20 in a metal. Where both functionals give a crystal no moments and a gap of over 0.15 eV, and r²SCAN shows that the coarser mesh displaces its structure, that is corrected in the same way.", "caveats": ["HSEsol keeps HSE06's screening length, which HSE06's authors chose partly by its agreement with 13 solids' measured band gaps, and this crystal may have been among them."]}, "structure": {"cell": {"a": 10.253, "b": 7.675, "c": 9.072}, "sites": [["Ca", "4a", 0.1143, 0.0038, 0], ["Ca", "4a", 0.1801, 0.4941, 0.048], ["Ga", "4a", 0.0941, 0.6849, 0.6709], ["Ga", "4a", 0.1161, 0.2835, 0.6721], ["Ga", "4a", 0.1294, 0.6917, 0.3441], ["Ga", "4a", 0.1518, 0.2399, 0.345], ["O", "4a", 0.0309, 0.4763, 0.6077], ["O", "4a", 0.0417, 0.2398, 0.8518], ["O", "4a", 0.047, 0.1737, 0.1936], ["O", "4a", 0.0918, 0.1341, 0.5148], ["O", "4a", 0.1801, 0.657, 0.8433], ["O", "4a", 0.1973, 0.4705, 0.3189], ["O", "4a", 0.2061, 0.7455, 0.5217], ["O", "4a", 0.2041, 0.794, 0.1781]], "relaxed_in": "HSEsol", "starting_structure": "a measured one from the Crystallography Open Database", "before_relaxation": {"space_group": "Pna2_1", "cell": {"a": 10.189, "b": 7.725, "c": 9.032}, "sites": [["Ca", "4a", 0.114, 0.0009, 0], ["Ca", "4a", 0.1777, 0.4919, 0.0477], ["Ga", "4a", 0.094, 0.6867, 0.671], ["Ga", "4a", 0.1174, 0.2848, 0.6718], ["Ga", "4a", 0.1286, 0.6914, 0.3439], ["Ga", "4a", 0.1521, 0.2415, 0.3446], ["O", "4a", 0.031, 0.482, 0.6108], ["O", "4a", 0.045, 0.238, 0.8538], ["O", "4a", 0.048, 0.169, 0.1938], ["O", "4a", 0.094, 0.131, 0.5188], ["O", "4a", 0.179, 0.668, 0.8458], ["O", "4a", 0.196, 0.473, 0.3218], ["O", "4a", 0.202, 0.76, 0.5228], ["O", "4a", 0.203, 0.791, 0.1788]]}}, "values": {"volume_Å3_per_atom": 12.75, "density_g_per_cm3": 4.53, "formation_energy_eV_per_atom": -2.396, "band_gap_eV": 4.9, "least_direct_gap_eV": 4.9, "magnetic_order": "none"}, "measured": ["Measured at an unlisted temperature: a = 10.189 Å, b = 7.725 Å and c = 9.032 Å (Zeitschrift für anorganische und allgemeine Chemie, 1973; COD 2002270). The relaxed volume is 0.4% larger. In the measured cell, the relaxed fractional coordinates put every atom within 0.12 Å of its measured place."], "notes_on_the_results": {"notes": ["Relaxed CaGa₂O₄: space group Pna2_1, 56 atoms in the primitive cell, 12.75 Å³ per atom, 4.53 g/cm³", "Neighbours: Ca1 has 7 O (6 at 2.29 to 2.62 and 1 at 3.09 Å) [1 more O at 3.51 Å]. Ca2 has 7 O (6 at 2.24 to 2.60 and 1 at 3.00 Å) [1 more O at 3.11 Å]. Ga1, Ga2 and Ga4 have 4 O at 1.81 to 1.85 Å [GaO₄, with angles of 95 to 128°]. Ga3 has 4 O at 1.83 to 1.86 Å [GaO₄ tetrahedron, angles 98 to 129°]. O1 and O3 have 2 Ga at 1.81 to 1.82 Å (113 to 116° apart) and 1 Ca at 2.24 to 2.29 Å. O2 and O5 have 2 Ga at 1.81 to 1.84 Å (108 to 115° apart) and 2 Ca (1 at 2.24 to 2.38 and 1 at 3.00 to 3.09 Å). O4 and O8 have 2 Ga at 1.85 to 1.86 Å (109 to 115° apart) and 2 Ca at 2.37 to 2.60 Å. O6 has 2 Ga at 1.85 Å (140° apart) and 2 Ca at 2.47 and 2.55 Å. O7 has 2 Ga at 1.83 and 1.84 Å (109° apart) and 2 Ca at 2.25 and 2.62 Å. The shortest Ga–Ga distance is 2.97 Å, Ca–Ga 3.13 Å and Ca–Ca 3.85 Å.", "Formation energy: −2.396 eV per atom, from fcc Ca (space group Fm-3m), α-Ga (space group Cmce) and O₂ molecules.", "Magnetism: no moments.", "r²SCAN had relaxed the crystal to 13.02 Å³ per atom.", "Band gap (HSEsol): 4.90 eV, direct, at Γ. On this structure r²SCAN's gap is 3.91 eV, and direct."]}, "run_times": {"this_calculation": ["The learned potential PET-MAD, first guess at the structure, which DFT may not use (56 atoms): 25 s on 4 vCPUs (AMD EPYC).", "r²SCAN single point, 3 runs (56 atoms): from 15 s (4 k-points) to 93 s (3×3×3 k-mesh, spin-polarised) on 4 vCPUs (AMD EPYC), summing to 3.0 min.", "r²SCAN single point (56 atoms, 72 k-points): 53 s on 16 vCPUs (AMD EPYC).", "r²SCAN relaxation (56 atoms, 3×3×3 k-mesh, 5 steps): 4 s on one H100 GPU.", "HSEsol relaxation (56 atoms, 4 k-points, 5 steps): 13 min on 16 vCPUs (AMD EPYC).", "r²SCAN single point with band energies, 2 runs (56 atoms, 3×3×3 k-mesh): 40 s (bands at 15 k-points) and 57 s (bands at 48 k-points) on 16 vCPUs (AMD EPYC).", "HSEsol single point (56 atoms, 8 k-points): 4.4 min on 32 vCPUs (Intel Xeon).", "Together these used 6.7 vCPU-hours and 4 s of an H100."]}}